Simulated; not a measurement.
{"formula": "CaSi2B2O8", "space_group": "Pnma", "property": "relaxed structure and ground state", "method": {"name": "LDA", "program": "dft", "in_general": "The crystal is relaxed with density functional theory in a plane-wave PAW code, using LDA, the local density approximation, with spin. DFT starts from a learned potential's guess (PET-MAD or PET-OMat) where that lies near the starting structure, and from the starting structure too where the guess goes far. A few collinear magnetic orders are tried wherever a moment survives, and the relaxation keeps the starting symmetry unless such an order lowers it. All this is at 0 K, for perfectly ordered crystals, without zero-point energy, spin–orbit coupling, a Hubbard U or long-range dispersion forces.", "caveats": ["Its PAW files were made for PBE, and in tests two programs' LDA formation energies typically differed by 0.01 eV per atom, and by 0.02 in oxides."]}, "structure": {"cell": {"a": 7.939, "b": 7.652, "c": 8.674}, "sites": [["Ca", "4c", 0.1171, 0.25, 0.0766], ["Si", "8d", 0.0501, 0.0547, 0.6926], ["B", "8d", 0.2448, 0.0793, 0.4207], ["O", "4c", 0.3213, 0.25, 0.4326], ["O", "4c", 0.4818, 0.25, 0.8392], ["O", "8d", 0.105, 0.081, 0.3126], ["O", "8d", 0.1229, 0.0436, 0.8671], ["O", "8d", 0.1925, 0.001, 0.5681]], "relaxed_in": "LDA", "starting_structure": "a measured one from the Crystallography Open Database", "before_relaxation": {"space_group": "Pnma", "cell": {"a": 8.037, "b": 7.722, "c": 8.757}, "sites": [["Ca", "4c", 0.1145, 0.25, 0.0765], ["Si", "8d", 0.0533, 0.0557, 0.6925], ["B", "8d", 0.2411, 0.0794, 0.4192], ["O", "4c", 0.3162, 0.25, 0.4282], ["O", "4c", 0.4863, 0.25, 0.836], ["O", "8d", 0.1004, 0.0782, 0.3135], ["O", "8d", 0.1263, 0.0423, 0.865], ["O", "8d", 0.1929, 0.0032, 0.568]]}}, "values": {"volume_Å3_per_atom": 10.13, "density_g_per_cm3": 3.1, "formation_energy_eV_per_atom": -3.123, "band_gap_eV": 5.81, "least_direct_gap_eV": 5.81, "magnetic_order": "none"}, "measured": ["Measured at 298 K: a = 8.037 Å, b = 7.722 Å and c = 8.757 Å (Sugiyama and Takéuchi, Zeitschrift für Kristallographie 173, 293, 1985; COD 9011472). The relaxed volume is 3.0% smaller. In the measured cell, the relaxed fractional coordinates put every atom within 0.06 Å of its measured place."], "notes_on_the_results": {"notes": ["Relaxed CaSi₂B₂O₈: space group Pnma, 52 atoms in the primitive cell, 10.13 Å³ per atom, 3.10 g/cm³", "Neighbours: Ca has 7 O at 2.35 to 2.45 Å [2 more O at 2.99 Å]. Si has 4 O (2 at 1.61 and 2 at 1.62 Å) [SiO₄ tetrahedron]. B has 4 O at 1.44 to 1.48 Å. O1 has 2 B at 1.44 Å (130° apart) and 1 Ca at 2.35 Å. O2 has 2 Si at 1.61 Å (136° apart). O3, O4 and O5 have 1 B at 1.45 to 1.48 Å, 1 Si at 1.61 to 1.62 Å (B–O–Si 125 to 132°) and 1 Ca at 2.41 to 2.45 Å. The shortest Si–Si distance is 2.99 Å and Ca–Si 3.35 Å.", "Formation energy: −3.123 eV per atom, from fcc Ca (space group Fm-3m), Si (space group Fd-3m), α-rhombohedral B (space group R-3m) and O₂ molecules.", "Magnetism: no moments survive from a start with parallel spins.", "Band gap (LDA): 5.81 eV, direct, at Γ."]}, "run_times": {"this_calculation": ["The learned potential PET-MAD, first guess at the structure, which DFT may not use (52 atoms): 14 s on 4 vCPUs (Intel Xeon).", "LDA single point, 2 runs (52 atoms): 14 s (3×3×3 k-mesh, spin-polarised) and 14 s (96 k-points) on 16 vCPUs.", "LDA relaxation (52 atoms, 3×3×3 k-mesh, 6 steps): 16 s on 16 vCPUs (AMD EPYC).", "LDA single point with band energies (52 atoms, 3×3×3 k-mesh, bands at 42 k-points): 14 s on 16 vCPUs (AMD EPYC).", "LDA single point with band energies (52 atoms, 3×3×3 k-mesh, bands at 4 k-points): 14 s on 4 vCPUs (AMD EPYC).", "Together these used 17 vCPU-minutes."]}}